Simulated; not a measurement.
{"formula": "IrPdSn4", "space_group": "P4/mmm", "property": "relaxed structure and formation energy", "method": {"name": "r²SCAN", "program": "dft", "known_error": "On alloys and other crystals with few anions or none in our tests, it missed measured formation enthalpies by 0.05 eV per atom and volumes by 1.5% on average. Its competing phases and elements may have used any of our builds. Put on one zero, their energies agreed within 0.13 meV per atom in nine of ten, but about one magnetic run in fifty ended in another state."}, "notes": ["A learned potential took the relaxation's first steps, and DFT finished it. No distortion of lower symmetry was looked for, except any that an order of spins or orbitals brings, so the crystal may be unstable against one.", "The values with spin–orbit coupling rest on a further run, with no atom moved. All the others leave it out.", "The hull is built from a list of measured and predicted phases of these elements, in the same method. Most of those were relaxed by a learned potential and then loosely by DFT, which in a few left the potential's cell as it was.", "In our tests the cohesive energies of 22 transition metals missed by 0.4 eV per atom on average, and a compound carries its elements' errors in proportion.", "The states at the Fermi level are averaged over about 0.1 eV.", "The formation energy is relative to fcc Ir, fcc Pd (ferromagnetic in r²SCAN, unlike the real metal; the moments lower that metal by about 10 meV per Pd atom) and grey Sn.", "Our list of phases has no other structure of this formula, so none was compared.", "r²SCAN puts grey tin, the reference for Sn, about 0.1 eV per atom too far below white tin, the metal (against the real difference in Mehl et al., arXiv:2010.07168). So a metal's formation energy can be about 0.1 eV too high for each Sn atom, as our fit to measured intermetallics also finds, with a wide scatter. That changes its energy above the hull only where elemental Sn is a competing phase."], "values": {"formation_energy_eV_per_atom": -0.319, "energy_above_hull_meV_per_atom": 0, "cohesive_energy_eV_per_atom": 4.36, "band_gap_eV": 0.0, "states_at_fermi_level_per_eV_per_atom": 0.31, "unenhanced_sommerfeld_coefficient_mJ_per_K2_per_mol_of_atoms": 0.72, "density_g_per_cm3": 9.75, "volume_Å3_per_atom": 21.95, "magnetic_order": "none", "formation_energy_with_spin_orbit_eV_per_atom": -0.309, "band_gap_with_spin_orbit_eV": 0.0, "states_at_fermi_level_with_spin_orbit_per_eV_per_atom": 0.31, "dimensions_of_bonding": 3, "is_polar": false, "nearest_neighbours_Å": {"Ir–Sn": 2.76, "Pd–Sn": 2.79}, "neighbours": {"Ir": "8 Sn at 2.76 Å [cube]", "Pd": "8 Sn at 2.79 Å [cube]", "Sn": "2 Ir at 2.76 Å, 2 Pd at 2.79 Å and 6 Sn (1 at 3.16, 4 at 3.21 and 1 at 3.24 Å)"}, "lowest_mixture_of_other_formulas": [{"formula": "IrSn2", "space_group": "Fm-3m", "share_of_atoms": 0.5, "formation_energy_eV_per_atom": -0.298, "structure_is_from": "the Materials Project"}, {"formula": "PdSn2", "space_group": "Fm-3m", "share_of_atoms": 0.5, "formation_energy_eV_per_atom": -0.338, "structure_is_by_analogy": true}], "energy_above_that_mixture_meV_per_atom": -1}, "structure": {"cell": {"a": 4.538, "c": 6.396}, "sites": [["Ir", "1a", 0, 0, 0], ["Pd", "1d", 0.5, 0.5, 0.5], ["Sn", "4i", 0, 0.5, 0.2467]], "relaxed_in": "r²SCAN", "before_relaxation": {"source": "a calculated one from the Alexandria database", "space_group": "P4/mmm", "cell": {"a": 4.586, "c": 6.447}, "sites": [["Ir", "1a", 0, 0, 0], ["Pd", "1d", 0.5, 0.5, 0.5], ["Sn", "4i", 0, 0.5, 0.2465]]}}, "notes_on_the_results": {"notes": ["The PdSn₂ in the mixture lies 7 meV per atom below a measured form, which is in space group I4_1/acd (COD 1536200).", "The relaxed crystal is itself among the listed phases, one from Alexandria.", "No lower state came from starting with parallel or opposed spins."]}, "run_times": {"relaxation_and_ground_state": ["The learned potential PET-MAD, first guess at the structure, which DFT may not use (6 atoms): 18 s on 4 vCPUs (AMD EPYC).", "r²SCAN single point, 10 runs: from 6 s (6 atoms, 256 k-points, light settings) to 22 s (12 atoms, 128 k-points, spin-polarised, light settings) on 4 vCPUs (AMD EPYC), summing to 2.2 min.", "r²SCAN relaxation (6 atoms, 256 k-points, 4 steps): 12 s on 4 vCPUs (AMD EPYC).", "r²SCAN single point with band energies (6 atoms, 360 k-points, bands at 160 k-points): 16 s on 4 vCPUs (AMD EPYC).", "r²SCAN single point with density of states (6 atoms, 245 k-points, 1,960-point k-mesh for the density of states): 13 s on 4 vCPUs (AMD EPYC).", "r²SCAN+SOC single point with density of states (6 atoms, 245 k-points, 1,960-point k-mesh for the density of states): 22 s on 16 vCPUs (AMD EPYC).", "Together these used 18 vCPU-minutes."]}}